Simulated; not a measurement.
{"formula": "Cu2GeTe2Se", "space_group": "Imm2", "property": "orbital make-up of the electronic states", "method": {"name": "r²SCAN+rVV10, with Löwdin's projections of the states", "program": "our DFT code", "known_error": "In our tests on 61 crystals, our DFT code and VASP agreed within 0.05 eV on a centre and 1 point on a share nine times in ten, but another choice of orbitals often changes a share by 10 to 60% of itself, and typically moves a centre by 0.1 eV, or by 0.3 for an early metal's d and 0.7 for a metal's p."}, "notes": ["Our DFT code projects the states on free atoms' orbitals, made orthogonal by Löwdin's method, and our own script averages over energy, so counts and shares are approximate.", "A shell's centre is the mean energy of the middle 80% of its filled states, over all its element's atoms, and its marks are the means around their 10% and 90% points. Its count includes its share of the bonds, so a formally empty shell has one too.", "Energies are from the Fermi level, and states are counted down to −12 eV, or −17 for Ge 4s, Ge 4p, Te 5s, Te 5p and Se 4p. A shell may have gaps between its marks, so its centre is a mean and needn't be a level. Weight in a distant band can pull a mark far out, and the centre too.", "Densities of states are of both spins, and are converged to about 5%, except beside narrow peaks and in dips. Those at the Fermi level are averaged over about 0.1 eV, so beside a steep edge they take in its tail.", "The rest of the states lies in shells that aren't named, such as most elements' outer s, or in no orbital, as between the atoms. Most metals' empty p shells aren't projected on, so their neighbours' counts and shares take in part of that weight.", "These states are calculated without spin–orbit coupling, which would split Se 4p and Te 5p.", "The remaining notes are on the crystal's structure and ground state.", "r²SCAN+rVV10 puts Cu's and Ag's filled d levels too high, so such a compound's gap is typically 0.6 to 1.1 eV too narrow, and can close."], "values": {"filled_shells": {"Cu 3d": {"electrons_per_atom": 9.8, "centre_eV": -2.6, "lower_mark_eV": -3.9, "upper_mark_eV": -1.4}, "Ge 4s": {"electrons_per_atom": 1.5, "centre_eV": -9.18, "lower_mark_eV": -13.6, "upper_mark_eV": -3.7}, "Ge 4p": {"electrons_per_atom": 2.3, "centre_eV": null, "lower_mark_eV": null, "upper_mark_eV": -1.4}, "Te 5s": {"electrons_per_atom": 1.8, "centre_eV": -11.81, "lower_mark_eV": -12.5, "upper_mark_eV": -6.8}, "Te 5p": {"electrons_per_atom": 4.5, "centre_eV": -3.34, "lower_mark_eV": -5.7, "upper_mark_eV": -0.8}, "Se 4p": {"electrons_per_atom": 4.5, "centre_eV": -4.17, "lower_mark_eV": -6.8, "upper_mark_eV": -1.2}}, "states_at_the_fermi_level_per_eV_per_atom": 0.2, "mean_states_per_eV_per_atom_in_ranges_from_the_fermi_level": {"−1.5 to 0 eV": 0.58, "−0.3 to 0 eV": 0.22, "0 to 0.3 eV": 0.21, "0 to 1.5 eV": 0.22}, "shares_at_the_fermi_level_percent": {"Te 5p": 44, "Cu 3d": 25, "Se 4p": 13, "Ge 4p": 8, "Ge 4s": 4, "Te 5s": 1, "the rest": 5}, "states_at_the_fermi_level_per_eV_per_atom_of_its_element": {"Cu 3d": 0.15, "Ge 4s": 0.048, "Ge 4p": 0.095, "Te 5s": 0.005, "Te 5p": 0.26, "Se 4p": 0.15}}, "structure": {"cell": {"a": 4.221, "b": 12.36, "c": 5.664}, "sites": [["Cu", "4d", 0, 0.3411, 0], ["Ge", "2a", 0, 0, 0.013], ["Te", "4d", 0, 0.1711, 0.7449], ["Se", "2b", 0, 0.5, 0.7599]], "relaxed_in": "r²SCAN+rVV10", "starting_structure": "a calculated one from the Open Quantum Materials Database"}, "ground_state": {"method": "r²SCAN+rVV10", "program": "our DFT code", "energy_above_hull_meV_per_atom": 30, "magnetic_order": "none"}, "notes_on_the_results": {"notes": ["Part of Ge 4p lies far down, among the s bands, which pull its lower mark down to −12.7 eV, and can pull its centre too, which comes out at −5.07 eV, so neither is given as a value.", "Within 1.5 eV of the Fermi level the density of states, per eV and atom and averaged over about 0.1 eV, is highest (0.85) at −1.00 eV. It stays above half of that from −2.83 to −0.38 eV. Unaveraged, it is under 0.002, as in a gap or a very light band, from about +1.32 to +1.57 eV."]}, "run_times": {"this_property": ["Our DFT code, r²SCAN+rVV10 single point with density of states (6 atoms, 9×9×9 k-mesh, 17×17×17 k-mesh for the density of states): 53 s on 16 vCPUs (AMD EPYC)."]}}